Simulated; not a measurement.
{"formula": "BaAg2AuIn", "space_group": "Imm2", "property": "Bader charges", "method": {"name": "r²SCAN, with Bader's analysis of the density", "program": "our DFT code", "known_error": "In our tests on over 100 crystals, our DFT code's and VASP's mean charges of an element differed by 0.01 e in the median, and by about 0.3 e at most, in perchlorates, where our DFT code's match a calculation with all the electrons."}, "notes": ["Sites are numbered by element in the order of the structure's list, and are given only where an element's atoms differ by 0.05 e or more.", "A Bader charge is not an oxidation state: in a salt it's usually smaller, and in an alloy it also counts how the atoms share the space.", "Our own script averages the atoms' charges, and gives any maximum of the density on a bond between two like atoms of a non-metal or metalloid to those atoms.", "Electrons between the atoms, as in an electride, count as an atom's unless the density has a maximum there.", "The values leave out spin–orbit coupling."], "values": {"mean_charges_e": {"Ba": 1.32, "Ag": -0.33, "Au": -0.94, "In": 0.27}, "charges_of_unlike_sites_e": {"Ag1": -0.46, "Ag2": -0.2}, "mean_basin_volumes_Å3": {"Ba": 27.2, "Ag": 23.8, "Au": 28.4, "In": 23.9}}, "structure": {"cell": {"a": 4.463, "b": 4.587, "c": 12.429}, "sites": [["Ba", "2a", 0, 0, 0], ["Ag", "2a", 0, 0, 0.3813], ["Ag", "2b", 0, 0.5, 0.7438], ["Au", "2a", 0, 0, 0.6054], ["In", "2b", 0, 0.5, 0.2463]], "relaxed_in": "r²SCAN", "starting_structure": "a calculated one from the Alexandria database"}, "ground_state": {"method": "r²SCAN", "program": "our DFT code", "energy_above_hull_meV_per_atom": 37, "magnetic_order": "none"}, "run_times": {"this_property": ["Our DFT code, r²SCAN single point with Bader charges (5 atoms, 720 k-points): 34 s on 4 vCPUs (AMD EPYC)."]}}